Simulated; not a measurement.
{"formula": "OsOF3", "space_group": "Cmcm", "property": "band gap", "method": {"name": "HSE06, without phonons or spin–orbit coupling", "program": "dft", "known_error": "In our one test on a magnet of a 4d or 5d metal HSE06's gap was about 2 eV wider than the measured one, and in 44 magnetic insulators of 3d metals it missed by 0.7 eV on average."}, "notes": ["Whether the gap is direct is judged in the zone of the magnetic cell, which is twice as large as the crystal's primitive cell and folds its bands.", "Spin–orbit coupling, which is left out, may change this gap.", "An atomic sphere holds only a third to three quarters of a 4d or 5d ion's spin.", "The remaining notes are on the crystal's structure and ground state.", "The magnetic orders were compared without spin–orbit coupling, which is strong on Os, and can change which is lowest.", "r²SCAN+rVV10 can choose the wrong magnetic order, or give one to a crystal that really has none."], "caution": "The crystal's structure or ground state is in some doubt; see the notes after the results.", "values": {"band_gap_eV": 2.31, "gap_type": "indirect", "least_direct_gap_eV": 2.54, "band_gap_with_spin_orbit_eV": null, "sizes_of_the_largest_moments_within_atomic_spheres_μB": {"Os": 1.03, "F": 0.11}}, "structure": {"cell": {"a": 7.956, "b": 5.393, "c": 5.384}, "sites": [["Os", "4c", 0, 0.2224, 0.25], ["O", "4a", 0, 0, 0], ["F", "4b", 0, 0.5, 0], ["F", "8g", 0.2356, 0.2601, 0.25]], "relaxed_in": "r²SCAN+rVV10", "starting_structure": "a calculated one from the Open Quantum Materials Database"}, "ground_state": {"method": "r²SCAN+rVV10", "program": "dft", "energy_above_hull_meV_per_atom": 18, "band_gap_eV": 0.91, "band_gap_with_spin_orbit_eV": 0.77, "magnetic_order": "antiferromagnetic"}, "notes_on_the_results": {"notes": ["HSE06 with spin–orbit coupling isn't set up here for magnets. The change that the coupling makes in r²SCAN+rVV10 would leave a gap of 2.16 eV, but what it does to this partly filled shell there needn't hold in HSE06.", "The remaining notes are on the crystal's structure and ground state.", "The crystal lies 18 meV per atom above another structure of this formula, one built by analogy with a form of NbOF₃, in space group P2_12_12_1."]}, "run_times": {"this_property": ["HSE06 single point (20 atoms, 32 k-points, spin-polarised): 32 s on 16 vCPUs (Intel Xeon)."]}}